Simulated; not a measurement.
{"title": "Electromigration barriers: the Al adatom on Al2Sc(111)", "crystal": {"formula": "Al2Sc", "structure": "C15", "space group": "Fd-3m (227)", "r²SCAN conventional cell's edges in Å, and its angles": [7.557, 7.557, 7.557, 90.0, 90.0, 90.0]}, "face": "An ideal cut, bare and relaxed, with no search for a reconstruction or segregation. It has Al outermost. Of this plane's 4 ideal cuts it's the lowest in r²SCAN, at the exact composition. Of the 5 densest lattice planes that were compared, this has the lowest r²SCAN surface energy, as the mean of a cut's two sides. Those cuts are all between whole layers. A face with only part of its top layer wasn't among them, and can be lower.", "method": "Plane-wave PAW DFT, in a periodic slab of 60 atoms, 8.7 Å thick, with its lowest layers held, about 15 Å of vacuum and a dipole correction, at the perfect crystal's lattice at 0 K, with no spin–orbit coupling or zero-point energy. The learned potential PET-MAD proposed the starting structures, and gives none of the values. Structures and vibrations are r²SCAN's, without spin, with 0.25 eV of Gaussian smearing and k-points about 0.20 Å⁻¹ apart. Energies are single points on an interpolated mesh that is twice as fine, extrapolated from 0.15 eV of smearing to none, each with a search for lower electronic and magnetic states at 0.34 Å⁻¹. PBEsol and RPBE take those structures, scaled to their own volumes of the crystal. The smooth cutoff's middle is 360 eV in r²SCAN and 360 eV in the others. The vibrations of the saddle of hop 2 were run separately, in 2 minutes on an H100, and aren't among its listed runs.", "lab_check": "This method missed its lab check. The main method differed from 11 measured barriers of a metal's own adatom, on faces of Al, Cu, Ir, Rh and W, by 22% on average (9 too high), and gave no value for 1 more. Our limit for passing is 20%. Vacancies, formation energies and compounds' faces are unchecked.", "our_tests": "In r²SCAN, on pure metals, larger slabs moved 47 defects' easiest barriers on average by 5% of their mean size (0.29 eV at most, and 8 by over 10%), their formation energies by 10% (0.22 eV, and 22), and 39 activation energies by 4% (0.28 eV, and 7). Denser k-points moved barriers and activation energies by under 1% on average, and δD's prefactor by up to twofold. Compounds' faces weren't tested so. A search can miss a lower form or route. ", "about": "As this defect travels it carries 1 Al atom with it. A migration barrier is the highest saddle of the lowest route found on which the defect advances without end, over the lowest form that has the same atoms, which needn't lie on that route. How much it carries depends on its number too, so the activation energy adds its formation energy, with atoms taken from or given to the bulk. That is an effective energy at 300 °C, with the chemical potentials that the bulk's single defects set at the exact composition. δD is its number per area in equilibrium, with its vibrations' entropy, times its diffusion coefficient and an atom's volume, on a terrace with no steps or thermal expansion. Neither δD nor the activation energy is given where it forms for under 0.15 eV in this slab, since a face with so cheap a defect wouldn't stay as it was cut. Rates are from classical harmonic transition-state theory, with the forms in equilibrium with each other, and are poor for barriers under about 0.15 eV. All methods use r²SCAN's vibrations of all the free atoms, in which any mode under 1.0 THz counts as that, but for a saddle's unstable one. Diffusion is that of a walk on the listed hops. A hop with no prefactor of its own takes that of r²SCAN's limiting one, and a form with no vibrations of its own takes the entropy of r²SCAN's lowest. The walk's count of parallel paths can be threefold off. The temperatures stand for a working chip, an accelerated test and the hottest step in making its wiring, at zero pressure. The current's force isn't calculated here. Lengths are in Å, volumes in Å³, charges in e and moments in μB. Bader charges are rough, and are left out where the program found their basins unstable.", "search": {"about": "The potential tried the extra atom's hops, alone and in exchange with a neighbour. The defect could have at most two further misplaced atoms or empty sites, within about 5 Å, and no deeper than 1.6 Å. It sought no saddle over 7 eV. r²SCAN screened the likely hops by single points, and refined the lowest routes by climbing-image elastic bands.", "on the potential": {"forms": 3, "elastic bands": 10}, "in r²SCAN": {"single points": 7, "relaxations": 3, "elastic bands": 2}}, "effective formation energy of its lowest form, eV": {"RPBE": 0.8}, "supercell": [[-5.3436, 9.2554, 0.0], [-10.6872, 0.0, 0.0], [0.0, 0.0, 24.0]], "top layers of the clean face, in r²SCAN": {"Al": {"mean Bader charge": -0.41}, "Sc": {"mean Bader charge": 1.41}}, "forms, with energies over each method's lowest": [{"form": 1, "energy, eV": {"r²SCAN": 0.0, "PBEsol": 0.0, "RPBE": 0.0}, "in r²SCAN": {"parts": [{"part": "Al adatom", "height over the top": 1.2, "straight beneath": "Sc, 2.9 down", "neighbours": {"Al": "6 at 2.90", "Sc": "1 at 2.91"}, "Bader charge": -0.07, "moment": -0.47}], "structure": {"elements, in order": "Al16Sc8Al29Sc8", "positions": [[-4.0077, 5.399, 6.5], [-5.3436, 7.7128, 6.5], [-6.6795, 5.399, 6.5], [-8.0154, 4.6277, 8.6815], [-1.3359, 0.7713, 6.5], [-2.6718, 3.0851, 6.5], [-4.0077, 0.7713, 6.5], [-5.3436, 0.0, 8.6815], [-9.3513, 5.399, 6.5], [-10.6872, 7.7128, 6.5], [-12.0231, 5.399, 6.5], [-2.6718, 4.6277, 8.6815], [-6.6795, 0.7713, 6.5], [-8.0154, 3.0851, 6.5], [-9.3513, 0.7713, 6.5], [0.0, 0.0, 8.6815], [-13.359, 7.7128, 8.1361], [-5.3436, 6.1702, 9.2269], [-10.6872, 3.0851, 8.1361], [-2.6718, 1.5426, 9.2269], [-8.0154, 7.7128, 8.1361], [-10.6872, 6.1702, 9.2269], [-5.3436, 3.0851, 8.1361], [-8.0154, 1.5426, 9.2269], [-14.6905, 8.4815, 10.8542], [-13.3592, 6.1664, 10.8709], [-12.0199, 8.486, 10.8709], [-13.3626, 7.7148, 13.0583], [-6.6536, 6.9435, 15.2171], [-5.3433, 4.6532, 15.2129], [-4.0332, 6.9433, 15.2178], [-12.0265, 3.8581, 10.8709], [-10.6873, 1.5475, 10.8543], [-9.348, 3.858, 10.8709], [-10.6873, 3.0811, 13.0584], [-3.9855, 2.3009, 15.2129], [-2.6572, 0.021, 15.2174], [-1.347, 2.2908, 15.2177], [-9.3545, 8.4861, 10.8708], [-8.0152, 6.1665, 10.8708], [-6.6839, 8.4815, 10.8543], [-8.0122, 7.7146, 13.0583], [-12.0033, 6.9302, 15.2045], [-10.6874, 4.6505, 15.2046], [-9.3712, 6.9301, 15.2048], [-6.6791, 3.8561, 10.8731], [-5.3437, 1.543, 10.873], [-4.0082, 3.8561, 10.873], [-5.3439, 3.085, 13.0632], [-9.3404, 2.2905, 15.2176], [-8.03, 0.021, 15.2178], [-6.7018, 2.3006, 15.2132], [-0.0004, -0.0001, 16.389], [-5.3437, 6.1618, 12.4613], [-8.0155, 4.6275, 13.754], [-2.6791, 1.5467, 12.4613], [-5.3437, -0.0001, 13.7528], [-10.6871, 6.1701, 12.4606], [-2.6718, 4.6276, 13.7528], [-8.0083, 1.5466, 12.4613], [-0.0001, -0.0002, 13.4745]]}}}, {"form": 2, "energy, eV": {"r²SCAN": 0.89, "PBEsol": 0.89, "RPBE": 0.64}, "in r²SCAN": {"parts": [{"part": "Al adatom", "height over the top": 2.27, "straight beneath": "Al, 4.4 down", "neighbours": {"Al": "3 at 2.77"}}]}}, {"form": 3, "energy, eV": {"r²SCAN": 0.96, "PBEsol": 0.96, "RPBE": 0.71}, "in r²SCAN": {"parts": [{"part": "Al adatom", "height over the top": 2.28, "straight beneath": "Sc, 5.0 down", "neighbours": {"Al": "3 at 2.77"}}]}}], "hops, with energies likewise": [{"hop": 1, "from form": 2, "to form": 1, "moves": ["Al goes 3.26 Å"], "saddle, eV": {"r²SCAN": 0.93, "PBEsol": 0.92, "RPBE": 0.68}, "r²SCAN Vineyard prefactor from form 1, THz": 3.3}, {"hop": 2, "from form": 3, "to form": 1, "moves": ["Al goes 3.28 Å"], "saddle, eV": {"r²SCAN": 1.01, "PBEsol": 0.99, "RPBE": 0.76}, "r²SCAN Vineyard prefactor from form 1, THz": 3.6}], "directions": {"in any direction": {"the hops in one period of r²SCAN's route, each in some orientation and sense": [1, 1], "limiting hop": {"r²SCAN": 1, "PBEsol": 1, "RPBE": 1}, "migration barrier, eV": {"r²SCAN": 0.93, "PBEsol": 0.92, "RPBE": 0.68, "spread": "0.25 eV, or 30% of their mean size"}, "activation energy, with its formation, eV": {"r²SCAN": 1.76, "PBEsol": 1.69, "RPBE": 1.48, "spread": "0.28 eV, or 17% of their mean size"}, "rates": {"r²SCAN unstable mode, i THz": 1.7, "r²SCAN Vineyard prefactor from form 1, in the fixed cell, THz": 3.3, "log10 of the passages over one such saddle each way, per second, over the number of defects in the lowest form": {"100 °C": {"r²SCAN": -0.1, "PBEsol": 0.2, "RPBE": 3.3, "spread": 3.4}, "300 °C": {"r²SCAN": 4.3, "PBEsol": 4.5, "RPBE": 6.5, "spread": 2.2}, "400 °C": {"r²SCAN": 5.5, "PBEsol": 5.7, "RPBE": 7.4, "spread": 1.9}}}, "log10 of the defect's own diffusion coefficient at 300 °C, in cm²/s": {"r²SCAN": -10.4, "PBEsol": -10.3, "RPBE": -8.2}, "log10 of δD, in cm³/s": {"100 °C": {"r²SCAN": -33.3, "PBEsol": -32.3, "RPBE": -29.5, "spread": 3.8}, "300 °C": {"r²SCAN": -24.9, "PBEsol": -24.3, "RPBE": -22.4, "spread": 2.5}, "400 °C": {"r²SCAN": -22.6, "PBEsol": -22.0, "RPBE": -20.5, "spread": 2.1}}, "limiting saddle, in r²SCAN": {"moving atoms": [{"element": "Al", "off the straight line": 0.27, "neighbours": {"Al": "2 at 2.71, 1 at 3.25"}}], "structure": {"elements, in order": "Al16Sc8Al29Sc8", "positions": [[-4.0077, 5.399, 6.5], [-5.3436, 7.7128, 6.5], [-6.6795, 5.399, 6.5], [-8.0154, 4.6277, 8.6815], [-1.3359, 0.7713, 6.5], [-2.6718, 3.0851, 6.5], [-4.0077, 0.7713, 6.5], [-5.3436, 0.0, 8.6815], [-9.3513, 5.399, 6.5], [-10.6872, 7.7128, 6.5], [-12.0231, 5.399, 6.5], [-2.6718, 4.6277, 8.6815], [-6.6795, 0.7713, 6.5], [-8.0154, 3.0851, 6.5], [-9.3513, 0.7713, 6.5], [0.0, 0.0, 8.6815], [-13.359, 7.7128, 8.1361], [-5.3436, 6.1702, 9.2269], [-10.6872, 3.0851, 8.1361], [-2.6718, 1.5426, 9.2269], [-8.0154, 7.7128, 8.1361], [-10.6872, 6.1702, 9.2269], [-5.3436, 3.0851, 8.1361], [-8.0154, 1.5426, 9.2269], [-14.6951, 8.4845, 10.8703], [-13.3588, 6.1696, 10.8705], [-12.0224, 8.4828, 10.8708], [-13.3532, 7.7108, 13.0586], [-6.6634, 6.9561, 15.1768], [-5.3645, 4.6958, 15.1399], [-4.0151, 6.9411, 15.2073], [-12.0235, 3.8568, 10.8705], [-10.6869, 1.5421, 10.8703], [-9.352, 3.8575, 10.8708], [-10.6859, 3.0911, 13.0586], [-3.9591, 2.2616, 15.1398], [-2.6511, 0.0066, 15.1767], [-1.3399, 2.3076, 15.2073], [-9.3501, 8.4843, 10.8645], [-8.0146, 6.171, 10.8644], [-6.677, 8.4855, 10.8654], [-8.0187, 7.7108, 13.0423], [-11.9958, 6.9346, 15.196], [-10.6795, 4.6547, 15.1961], [-9.3651, 6.9335, 15.1909], [-6.6802, 3.8568, 10.8708], [-5.3436, 1.5417, 10.8708], [-4.0076, 3.8564, 10.8708], [-5.3569, 3.0774, 13.0563], [-9.3214, 2.3101, 15.199], [-8.0037, 0.0277, 15.199], [-6.6783, 2.3145, 15.2536], [6.0855, 3.5133, 17.4522], [-5.3428, 6.1703, 12.4485], [-8.0171, 4.6332, 13.7227], [-2.6714, 1.5432, 12.4485], [-5.3396, -0.0043, 13.7227], [-10.6864, 6.1706, 12.4434], [-2.6716, 4.6277, 13.7279], [-8.0131, 1.5438, 12.4516], [0.0092, 0.0053, 13.7381]]}}}}, "for reference, copper's adatom on (111), calculated alike": {"migration barrier, eV": {"r²SCAN": 0.05, "PBEsol": 0.05, "RPBE": 0.05}, "activation energy, with its formation, eV": {"r²SCAN": 0.94, "PBEsol": 0.99, "RPBE": 0.75}}, "doubts": ["Some of these results are doubtful; see the notes after them."], "notes_on_the_results": {"doubts": ["The search found other magnetic states, lower by up to 0.07 eV in r²SCAN. Their energies are used, but their structures weren't relaxed again. r²SCAN tends to overstate metals' magnetism."]}, "run_times": ["r²SCAN relaxation of the crystal, and its stresses in each functional, in the DFT code (6 atoms): 34 s on 16 vCPUs (AMD EPYC).", "r²SCAN relaxation of the clean face in the DFT code (15 atoms): 8 s on 16 vCPUs (AMD EPYC).", "r²SCAN relaxation, 2 runs (60 to 61 atoms): 14 to 65 s each on 16 vCPUs (AMD EPYC, Intel Xeon).", "r²SCAN single point, with a search for lower electronic states, in the DFT code (60 atoms): 50 s on one H100.", "PBEsol single point, with a search for lower electronic states, in the DFT code, 6 runs (60 to 61 atoms): 47 to 102 s each on 16 vCPUs (AMD EPYC, Intel Xeon, Intel Xeon 6975P-C, Intel Xeon Platinum 8488C).", "RPBE single point, with a search for lower electronic states, in the DFT code, 6 runs (60 to 61 atoms): 52 to 435 s each on 16 vCPUs (AMD EPYC, AMD EPYC 9755, Intel Xeon, Intel Xeon Platinum 8488C).", "r²SCAN vibrations in the DFT code, 2 runs (60 to 61 atoms): 339 to 568 s each on 16 vCPUs (AMD EPYC, Intel Xeon).", "search for forms and paths on a learned potential (61 atoms): 214 s on 16 vCPUs (AMD EPYC).", "r²SCAN single points on proposed structures in the DFT code, 2 runs (61 atoms): 9 to 13 s each on one H100.", "r²SCAN relaxation, 2 runs (61 atoms): 10 to 12 s each on one H100.", "r²SCAN climbing-image elastic band in the DFT code (61 atoms): 26 s on one H100.", "r²SCAN climbing-image elastic band in the DFT code (61 atoms): 320 s on 16 vCPUs (AMD EPYC 9755).", "r²SCAN single point, with a search for lower electronic states, in the DFT code, 5 runs (61 atoms): 552 to 1,396 s each on 16 vCPUs (AMD EPYC, Intel Xeon, Intel Xeon Platinum 8488C).", "r²SCAN vibrations, for some of the atoms, in the DFT code, 2 runs (61 atoms): 48 to 53 s each on one H100."]}